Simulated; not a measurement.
{"formula": "ZnAs2", "space_group": "P4_32_12", "property": "doping limits", "method": {"name": "r²SCAN supercells of the charged native defects, at one k-point, corrected for their size, and set against HSE06's band edges", "program": "VASP 6.6.1, with our DFT code for the band edges and the permittivity, and pydefect 0.10.1 for the correction", "known_error": "Where two crystals' limits differed by 0.75 eV or more, the one with the lower value had reached the higher measured carrier density in 26 of 26 p-type pairs, mostly against three oxides, and 36 of 47 n-type ones, and in wide gaps the limits can be too hopeful by 0.7 eV or more."}, "notes": ["The limits are from vacancies of Zn and As; interstitial Zn and As; the antisites Zn on As and As on Zn. Net charges are in brackets, with any spin. The elements' usual charges are no guide here, so each is taken with its electrons paired at growing charges of both signs, up to one that is too great for it, and beyond 4 only as far as its ions' full charges lead. Unpaired electrons are tried where one of those states has a level for them. A listed state needn't be the defect's stable one anywhere in the gap, and at a high charge may include carriers that the host traps beside it. A defect that rebuilds its bonds in a way that wasn't calculated may cost less, which would make a limit too hopeful. The supercell has 96 atoms, and its images lie 10.8 Å apart. There, at one mean-value k-point, away from Γ, VASP relaxed 97 defect structures with PBEsol, and then, with r²SCAN, each defect's best at each charge that it held. A relaxation stops, often at its first step in the second functional, once it is predicted to gain under 4 meV more in the first or 8 meV in the second, and that gain is counted. One that runs out of steps may have up to 50 meV left. The size correction (after Kumagai and Oba) uses a static permittivity of 11.2 to 12.0 by axis.", "A limit is the Fermi level at which the first of these native defects costs nothing, and says nothing of whether a dopant dissolves or is shallow.", "The remaining notes are on the crystal's structure and ground state.", "The gap in r²SCAN is typically 20 to 30% too narrow, by our tests."], "caution": "Some of these results are doubtful; see the notes after them.", "structure": {"cell": {"a": 5.378, "c": 19.338}, "sites": [["Zn", "8b", 0.14, 0.3498, 0.1983], ["As", "8b", 0.004, 0.9796, 0.8736], ["As", "8b", 0.1728, 0.6886, 0.4455]], "relaxed_in": "r²SCAN", "starting_structure": "a guess, made by putting other elements into another crystal's structure, and relaxing or resizing it with learned potentials"}, "values": {"host_band_gap_eV": 1.73, "p_type_limit_above_valence_band_eV": -0.28, "n_type_limit_below_conduction_band_eV": -0.07, "growth_for_these_limits": "the best for each doping", "are_only_lower_bounds": true}, "ground_state": {"method": "r²SCAN", "program": "our DFT code", "energy_above_hull_meV_per_atom": 0, "magnetic_order": "none"}, "notes_on_the_results": {"notes": ["Aligned by the mean electrostatic potential, HSE06's valence-band top lies 0.19 eV below r²SCAN's, and its conduction-band bottom 0.21 eV above r²SCAN's, whose gap is 1.33 eV with the supercell's settings. The chemical potentials are bounded by the crystal's competing phases, calculated in our DFT code with r²SCAN at 0 K. Any lower form of its own formula is ignored.", "p-type limit: −0.28 eV, counted from the valence-band top into the gap, and so inside the band. Only with the Fermi level there would interstitial Zn (2+) and As on Zn (3+) cost nothing. By HSE06's edges that is too near the edge to tell whether p-type doping is hindered. This is in the growth that favours p-type doping most, with chemical potentials, counted from the elements at 0 K, of −0.24 eV for Zn and −0.21 eV for As.", "In that growth, with the Fermi level at the valence-band top, the formation energies, in the order in which the donors would pin it, are 0.55 eV for interstitial Zn (2+), 0.83 eV for As on Zn (3+), 0.87 eV for As on Zn (2+, spin 1/2), 1.95 eV for interstitial As (3+), 1.83 eV for interstitial As (2+, spin 1/2), 0.93 eV for Zn on As (+), 2.93 eV for Zn on As (3+), 1.08 eV for interstitial Zn (+, spin 1/2), 3.45 eV for the Zn vacancy (3+, spin 1/2), 2.35 eV for Zn on As (2+, spin 1/2), 1.26 eV for As on Zn (+), 3.15 eV for the Zn vacancy (2+), 1.61 eV for interstitial As (+), 1.63 eV for the As vacancy (+) and 2.90 eV for the Zn vacancy (+, spin 1/2). Where a defect costs more at a greater charge, by these energies it never takes that charge with the Fermi level in the gap. Interstitial Zn (2+) has 2 Zn at 2.57 to 2.71 Å and 5 As at 2.63 to 2.88 Å.", "n-type limit: −0.07 eV, counted from the conduction-band bottom into the gap, and so inside the band. Only with the Fermi level there would the Zn vacancy (2−) cost nothing. By HSE06's edges that is too near the edge to tell whether n-type doping is hindered. This is in the growth that favours n-type doping most, with chemical potentials, counted from the elements at 0 K, of −0.22 eV for Zn and −0.22 eV for As, in equilibrium with solid Zn₃As₂ from the Materials Project.", "In that growth, with the Fermi level at the conduction-band bottom, the formation energies, in the order in which the acceptors would pin it, are 0.14 eV for the Zn vacancy (2−), 1.71 eV for the As vacancy (3−), 0.86 eV for Zn on As (−), 2.89 eV for interstitial As (3−), 2.61 eV for interstitial As (2−, spin 1/2), 1.32 eV for the As vacancy (−), 1.38 eV for the Zn vacancy (−, spin 1/2), 2.00 eV for interstitial As (−) and 2.74 eV for As on Zn (−). Where a defect costs more at a greater charge, by these energies it never takes that charge with the Fermi level in the gap. Around the Zn vacancy (2−), its 4 nearest As (at first 2.45 to 2.48 Å away) move about 0.2 Å inwards.", "The Zn vacancy (4+), the As vacancy (3+), the As vacancy (2+), interstitial Zn (4+), interstitial Zn (3+), Zn on As (5+) and Zn on As (4+) are left out, since each doesn't hold that charge here, and takes electrons from the valence band or from distant atoms. The Zn vacancy (4−), the Zn vacancy (3−), interstitial Zn (2−), interstitial Zn (−), Zn on As (3−), Zn on As (2−), As on Zn (3−) and As on Zn (2−) are left out, since each doesn't hold that charge here, and gives electrons to the conduction band or to distant atoms. The As vacancy (2−) is left out, since it gave no energy, so a limit may in truth lie deeper in the gap. Whether a defect holds a charge was tested only in PBEsol or r²SCAN, so a state that is left out might be held with the Fermi level between r²SCAN's band edge and HSE06's. Both limits lie beyond r²SCAN's own band edges, so such a state could pin the Fermi level sooner. A hole or an electron in a wide orbital that is made of a band's own states is taken to move with that band's edge from r²SCAN to HSE06. The formation energies above include that change, which is 0.78 eV for the Zn vacancy (2+), 0.97 eV for the Zn vacancy (3+, spin 1/2), 0.58 eV for the Zn vacancy (+, spin 1/2), 0.39 eV for Zn on As (3+), 0.19 eV for the Zn vacancy (−, spin 1/2), 0.42 eV for interstitial As (3−), 0.21 eV for interstitial As (2−, spin 1/2) and 0.42 eV for As on Zn (−).", "Another form of this crystal is 4 meV per atom lower, so this one may be unstable to a distortion that this supercell can't hold."]}, "run_times": {"this_property": ["Our DFT code, r²SCAN single point (24 atoms, 18 k-points): 18 s on 4 vCPUs (AMD EPYC).", "Our DFT code, HSE06 single point with band energies (24 atoms, 36 k-points, bands at 2 k-points): 3.9 min on 32 vCPUs (AMD EPYC).", "Our DFT code, r²SCAN single point with band energies (24 atoms, 36 k-points, bands at 4 k-points): 36 s on 4 vCPUs (AMD EPYC).", "Our DFT code, r²SCAN DFPT Γ-point phonons, permittivity and Born charges with their ground state (24 atoms, 50 k-points, 144-point k-mesh for the density and further k-points of its own for the field's response): 5.0 min on 16 vCPUs (AMD EPYC).", "pydefect, finite-size charge corrections, 123 runs: 2 to 5 s each on 4 vCPUs, summing to 5.1 min.", "Its runs, timed or not, include those on the perfect crystal, and any on an element, but not those behind its hull of competing phases."]}}